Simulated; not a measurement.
{"formula": "Ba2SiO4", "space_group": "Pnma", "property": "band gap", "method": {"name": "HSE06, without phonons or spin–orbit coupling, but for the values that name the coupling", "program": "dft"}, "values": {"band_gap_eV": 6.42, "gap_type": "direct", "valence_top_at": "Γ", "conduction_bottom_at": "Γ", "least_direct_gap_eV": 6.42, "band_gap_with_spin_orbit_eV": 6.42}, "structure": {"cell": {"a": 7.521, "b": 5.802, "c": 10.257}, "sites": [["Ba", "4c", 0.0086, 0.25, 0.1943], ["Ba", "4c", 0.3389, 0.25, 0.9155], ["Si", "4c", 0.272, 0.25, 0.5794], ["O", "4c", 0.194, 0.25, 0.4291], ["O", "4c", 0.4886, 0.25, 0.584], ["O", "8d", 0.1929, 0.0189, 0.6499]], "relaxed_in": "r²SCAN", "starting_structure": "a calculated one from the Materials Project"}, "ground_state": {"method": "r²SCAN", "program": "dft", "energy_above_hull_meV_per_atom": 0, "band_gap_eV": 5.4, "magnetic_order": "none"}, "notes_on_the_results": {"notes": ["Spin–orbit coupling doesn't change the gap in r²SCAN on this structure, and so is taken not to change HSE06's."], "on_the_method": {"known_error": "In our tests on 19 crystals other than halides to which it gave over 6 eV, HSE06 missed the measured gap, mostly an edge of absorption, by 0.65 eV on average, and was usually too narrow."}}, "run_times": {"this_property": ["HSE06 single point with band energies (28 atoms, 18 k-points, bands at 1 k-point): 2.0 min on 16 vCPUs (Intel Xeon).", "r²SCAN+SOC single point with band energies (28 atoms, 24 k-points, with a search for the band edges): 18 min on 16 vCPUs (AMD EPYC).", "Together these used 5.3 vCPU-hours.", "Of these, the runs added for a study of the band edges with spin–orbit coupling used 4.7 vCPU-hours."]}}